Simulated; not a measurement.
{"formula": "Be2Sn2As3P", "space_group": "C2", "property": "point defect", "of": {"defect": "Cr on Sn's site"}, "method": {"name": "r²SCAN supercell at one k-point, searched from several starting structures in PBEsol, corrected for its size, and set against HSE06's band edges", "program": "VASP 6.6.1, with our DFT code for the band edges and the permittivity, and pydefect 0.10.1 for the correction", "known_error": "Twenty-nine levels of Ti to Cu, nearly all in tetrahedral semiconductors, were 0.2 eV from measured ones on average, but both in gaps of over 3.5 eV were 0.8 too high; formation energies were 0.5 eV off for Schottky and Frenkel pairs, nearly all in halides, and a like calculation of neutral oxygen vacancies was 0.8 eV off."}, "notes": ["Charges from +2 to −4 were calculated, in a supercell of 48 atoms whose images lie 10.4 Å apart. There, at one mean-value k-point, away from Γ, VASP relaxed 39 defect structures with PBEsol, and then, with r²SCAN, the best at each charge that the defect held. A relaxation stops, often at its first step in the second functional, once it is predicted to gain under 4 meV more in the first or 8 meV in the second, and that gain is counted. One that runs out of steps may have up to 50 meV left. The size correction (after Kumagai and Oba) uses a static permittivity of 12.8 to 13.1 by axis."], "caution": "Some of these results are doubtful; see the notes after them.", "values": {"host_band_gap_eV": 1.36, "stable_charges": [0, -1, -2], "transition_levels": [{"charges": "0/-1", "above_valence_band_eV": 0.65, "below_conduction_band_eV": 0.71}, {"charges": "-1/-2", "above_valence_band_eV": 1.29, "below_conduction_band_eV": 0.07}], "formation_energy_with_fermi_level_at_valence_band_top_eV": {"0": 1.53, "-1": 2.18, "-2": 3.48, "-3": 5.4}, "formation_energy_with_fermi_level_in_mid_gap_eV": 1.5, "growth_for_these_energies": {"favours_the_defect": "most", "chemical_potentials_from_elements_at_0_K_eV": {"Cr": -0.66, "Sn": 0.0}, "in_equilibrium_with": ["elemental Sn", "solid BeP₂ from the Materials Project", "solid Be₃P₂ (structure by analogy)", "solid CrP from the Materials Project"]}, "unpaired_electrons": {"0": 2, "-1": 3, "-2": 4}, "capture_of_a_carrier": {"charge_before": 0, "captures": "electron", "zero_phonon_line_eV": 0.71, "relaxation_energy_eV": 0.19, "mean_phonon_energy_meV": 34, "huang_rhys_factor": 5.5, "classical_barrier_to_nonradiative_capture_eV": 0.36, "emission_peak_if_radiative_eV": 0.52, "emission_width_at_300_K_eV": 0.25}}, "structure": {"cell": {"a": 12.473, "b": 5.562, "c": 5.561, "beta": 116.28}, "sites": [["Be", "4c", 0.1214, 0, 0.3804], ["Sn", "4c", 0.1241, 0.4876, 0.87], ["As", "2a", 0, 0.7955, 0], ["As", "4c", 0.2499, 0.7439, 0.6952], ["P", "2b", 0, 0.1954, 0.5]], "relaxed_in": "r²SCAN", "starting_structure": "a calculated one from the Open Quantum Materials Database"}, "ground_state": {"method": "r²SCAN", "program": "our DFT code", "energy_above_hull_meV_per_atom": 3, "magnetic_order": "none"}, "notes_on_the_results": {"notes": ["Aligned by the mean electrostatic potential, HSE06's valence-band top lies 0.21 eV below r²SCAN's, and its conduction-band bottom 0.16 eV above r²SCAN's, whose gap is 0.99 eV with the supercell's settings. These values leave out spin–orbit coupling, which narrows the ground state's gap by 0.09 eV. Unless it is said below, a deep level stays put while those edges move, so its depth changes by that edge's shift.", "At a charge of 0, with two unpaired electrons and 79% of the atoms' spin on one Cr, it has 1 P at 2.36 Å and 3 As at 2.44 Å, where Sn had 1 P at 2.54 Å and 3 As at 2.61 Å. At a charge of −1, with three unpaired electrons and 86% of the atoms' spin on one Cr, it has 1 P at 2.39 Å and 3 As at 2.48 Å, where Sn had 1 P at 2.54 Å and 3 As at 2.61 Å. At a charge of −2, with four unpaired electrons and 90% of the atoms' spin on one Cr, it has 1 P at 2.42 Å and 3 As at 2.53 Å, where Sn had 1 P at 2.54 Å and 3 As at 2.61 Å.", "These energies put the crystal 3 meV per atom above its competing phases of other formulas, which is within the functional's error, so it is taken as level with them, which narrows the chemical potentials' range or fixes them.", "At a charge of 0 the defect can capture an electron from the conduction-band bottom, which frees 0.71 eV. The atoms then move, by 2.2 amu^½ Å in mass-weighted distance, and give 0.19 eV to phonons, so the emission peaks at 0.52 eV. Of that relaxation, 0.03 eV is the correction for the cell's size, mostly for the ions' polarisation beyond it. The motion and its forces are only those within the cell. By the forces that set off that motion, the phonons' mean energy is 34 meV, and so the Huang–Rhys factor is 5.5. That makes the band 0.19 eV wide at half its height in the cold, and 0.25 eV at 300 K. The two states' parabolas cross 0.36 eV up, which is the classical barrier to capture without light. Any error in HSE06's gap passes into these energies. Stiff modes rule the phonons' mean energy, so the Huang–Rhys factor is a lower bound. This isn't the light of a transition within Cr's own d or f shells, which wasn't calculated. In our tests in GaN, this method's emission peaks were 0.15 to 0.9 eV too low.", "Where Cr has a partly filled d or f shell, its levels are less sure, since r²SCAN misplaces such a shell. That near the conduction-band bottom, and at so high a charge, (−1/−2) may not lie in the gap at all, given the error of the correction for the cell's size.", "With the Fermi level at the valence-band top, the formation energy is 3.06 eV at a charge of +2. By these runs that charge is never stable, and in a larger cell the defect may not keep it.", "At a charge of −3, where it isn't stable, the last carriers may be the band's own, which only so small a cell holds near the defect. The size correction reaches 1.6 eV, so the energy at a charge of −3 is less sure. The level (−1/−2) lies inside r²SCAN's own conduction band, and would leave the gap if it moved with that edge to HSE06's. Only the nearest neighbours are listed, so longer bonds may be left out.", "The remaining notes are on the crystal's structure and ground state.", "At its size, the gap in r²SCAN is typically 20 to 40% too narrow, by our tests, and can be under half the real one."]}, "run_times": {"this_property": ["Our DFT code, r²SCAN single point (8 atoms, 48 k-points): 5 s on 4 vCPUs (AMD EPYC 9R45).", "Our DFT code, HSE06 single point with band energies (8 atoms, 5×5×5 k-mesh, bands at 3 k-points): 2.9 min on 16 vCPUs (AMD EPYC).", "Our DFT code, r²SCAN single point with band energies (8 atoms, 135 k-points, bands at 4 k-points): 10 s on 4 vCPUs (Intel Xeon 6975P-C).", "Our DFT code, r²SCAN DFPT Γ-point phonons, permittivity and Born charges with their ground state (8 atoms, 128 k-points, 432-point k-mesh for the density and further k-points of its own for the field's response): 55 s on 16 vCPUs (AMD EPYC).", "pydefect, finite-size charge corrections, 42 runs: 2 to 4 s each on 4 vCPUs, summing to 96 s.", "Its runs, timed or not, include those on the perfect crystal, and any on an element, but not those behind its hull of competing phases."]}}